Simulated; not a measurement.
{"material": "amorphous SiO₂/largely crystalline HfO₂ with an oxide layer of 75% Mo and 25% La", "family": "dipole layers between amorphous silica and largely crystalline hafnia", "design": {"dopant": "Mo", "codopant": "La", "share": 25}, "added_cations_1e14_per_cm2": {"La": 1.81, "Mo": 5.44}, "method": "Learned potentials made this structure. NEP89 quenched the two films, and PET-MAD relaxed them, and then, with every mass set to 25 u, melted the middle of the stack at 5000 K, held it at 3200 K for 4.5 ps, cooled it to 1400 K in 9 ps and then to 100 K, and relaxed it. r²SCAN at 500 eV (PAW, Γ point, dipole correction) then relaxed it for up to 12 steps, towards 0.12 eV/Å. Atoms tagged 0 stayed where the potentials put them, and those tagged 2 moved as one body. The undoped stacks' and crystalline oxides' values were calculated beforehand in the DFT code, with the same PAW files. A threshold shift is the vacuum step of a blank, which is the same stack with a layer of HfO₂, less this stack's.", "check_against_measurements": "This method missed its check: for six elements, differences between mean shifts were 0.32 V off, where 0.25 was allowed and predicting no change gives 0.44. That supports a large change's direction, and not its size. The other quantities are unchecked. No measured shift was compared for Mo.", "limits": "There is no silicon channel, gate metal or fixed charge, and the layer was put at the interface by hand. The potentials have no explicit long-range electrostatics. PET-MAD's energies favour large dipoles more than r²SCAN's do, so it probably exaggerates differences between layers. The slab's free faces can set its gap. The melt's height is fixed by an assumed volume for each oxide, which the added thickness mostly repeats.", "note": "This is one small glass. Its step scatters from glass to glass by 0.6 to 1.2 V, depending on the layer, so only the mean of many is a prediction. A state's shares are as the DFT code divides it among the atoms, and another division would give other shares.", "zero_of_the_shifts": "The blank only adds HfO₂ to HfO₂, which should shift nothing, yet its vacuum step lies 0.26 ± 0.05 V from that of the stack with no layer, for an unknown cause. So the zero of these shifts is unsure by about that much, and those from the blank were mostly more negative than the measured ones.", "threshold_shift_of_all_cells_V": {"mean": -0.326, "standard_error": 0.084, "cells": 125, "mean_from_the_stack_with_no_layer": -0.053}, "r2SCAN": {"vacuum_step_hafnia_less_silica_eV": -0.498, "slab_gap_eV": 2.042, "highest_filled_state_shares": {"O": 0.95, "Si": 0.0, "Hf": 0.05, "Mo": 0.0, "La": 0.0}, "lowest_empty_state_shares": {"O": 0.42, "Si": 0.0, "Hf": 0.01, "Mo": 0.56, "La": 0.0}, "threshold_shift_V": -0.418, "largest_force_left_eV_per_angstrom": 0.487, "dopants": {"La": {"effective_coordination_number": 5.31, "oxygen_bond_angstrom": 2.415, "share_of_its_oxygens_on_Si": 0.09, "share_of_its_oxygens_on_Hf": 0.45}, "Mo": {"effective_coordination_number": 3.73, "oxygen_bond_angstrom": 1.76, "share_of_its_oxygens_on_Si": 0.14, "share_of_its_oxygens_on_Hf": 0.27}}, "Si_O_Si_bridges": 46, "oxygens_on_one_Si": 4, "O_O_bonds": 0}, "structure_from_the_learned_potentials": {"cell_angstrom": [10.5, 10.5, 31.0], "elements": "O O O O O O O O O O Si O O Si O Si O Si Si Si O O Si O Si Si O O O O O O O O O Si Si Si Si O O O O Si Si Si Si O O O O O O Si O Si Si Si O Si Si O O O Si O O O O O O O O O Hf O O Hf O O O O Hf Hf O Hf Hf O O O O O O O Hf Hf Hf O O O Hf O O O O Hf O O O O O Hf Hf O O O O Hf O O O Hf Hf O O Hf Hf O O O Hf O Hf O O Hf Hf O Hf O Hf O O O Mo O Mo O O O O Mo Mo O O O O Mo Mo O La O O O O La O O O O O O O", "tags": "11111101011001100110110011000111111010000000110010101101010001010100000021221212222211112112111112211221111222121222221121212211222221111121221111111111111111111111111111111", "positions_angstrom": [[2.12, 6.157, 12.736], [4.642, 6.709, 13.076], [9.479, 10.319, 11.02], [1.39, 0.438, 10.104], [9.997, 4.668, 11.102], [0.621, 4.281, 13.542], [4.453, 9.65, 6.992], [8.928, 3.064, 12.948], [8.537, 1.467, 6.544], [8.791, 6.961, 11.023], [3.617, 5.682, 12.317], [7.376, 3.233, 5.23], [0.946, 4.693, 7.232], [3.718, 2.462, 12.61], [5.798, 0.067, 10.788], [6.876, 3.673, 9.154], [5.668, 2.308, 6.756], [5.989, 0.253, 12.379], [1.685, 2.0, 10.444], [7.638, 4.477, 6.272], [7.54, 4.712, 10.2], [6.966, 2.126, 9.664], [7.037, 1.801, 6.016], [3.736, 7.984, 9.051], [10.331, 3.644, 12.293], [10.431, 10.307, 9.732], [4.227, 7.091, 6.644], [0.634, 2.072, 6.824], [2.06, 8.692, 7.126], [9.022, 8.879, 13.03], [3.823, 4.087, 12.725], [3.919, 5.884, 10.703], [7.559, 0.589, 12.721], [0.625, 2.428, 11.605], [9.943, 6.536, 13.349], [10.15, 5.696, 7.256], [8.771, 7.35, 12.611], [1.544, 3.213, 7.562], [5.978, 0.838, 9.403], [6.539, 0.26, 5.639], [0.088, 8.867, 8.958], [5.784, 6.479, 8.621], [7.687, 3.846, 7.77], [4.573, 2.698, 7.881], [5.797, 7.718, 12.551], [4.778, 6.982, 9.825], [0.469, 8.68, 7.376], [9.09, 5.178, 6.131], [5.724, 7.72, 10.922], [5.279, 3.87, 8.796], [5.624, 9.292, 13.022], [10.352, 9.984, 6.6], [3.142, 2.134, 11.13], [9.036, 10.406, 12.567], [9.738, 0.863, 8.731], [0.896, 5.893, 13.817], [5.798, 6.813, 7.014], [8.95, 5.548, 10.239], [4.536, 1.378, 8.837], [9.944, 0.983, 7.13], [3.575, 8.362, 7.462], [7.223, 7.125, 13.095], [6.461, 5.6, 6.185], [6.504, 1.426, 18.09], [6.073, 9.755, 6.855], [5.087, 1.558, 12.834], [9.519, 5.755, 8.749], [6.605, 8.215, 6.703], [3.15, 3.108, 7.221], [6.627, 10.364, 8.271], [1.504, 2.949, 9.149], [10.481, 7.232, 6.859], [4.69, 1.315, 23.952], [4.66, 7.666, 20.071], [1.188, 8.036, 25.342], [1.186, 9.29, 23.759], [10.176, 2.67, 21.42], [6.437, 5.451, 24.241], [1.209, 0.281, 20.2], [1.19, 6.564, 23.954], [6.436, 4.077, 25.712], [8.184, 9.292, 23.759], [9.938, 5.453, 24.242], [4.69, 2.784, 25.343], [6.468, 5.164, 22.095], [1.247, 3.924, 21.637], [9.71, 1.009, 20.27], [9.904, 5.14, 22.098], [8.187, 6.567, 23.952], [8.175, 5.15, 20.139], [2.906, 2.636, 21.886], [1.191, 4.038, 23.762], [6.403, 7.894, 21.926], [6.396, 10.435, 22.116], [2.966, 6.496, 20.461], [1.239, 9.123, 21.516], [3.059, 1.198, 20.439], [2.94, 1.637, 25.769], [2.937, 4.078, 25.72], [8.02, 10.339, 20.189], [8.236, 3.772, 21.591], [9.933, 1.638, 25.769], [2.94, 6.888, 25.77], [1.508, 7.945, 19.772], [1.563, 10.343, 15.57], [6.401, 6.462, 20.46], [1.879, 3.403, 16.734], [6.437, 9.328, 25.717], [8.188, 1.32, 23.943], [4.688, 6.566, 23.95], [2.96, 10.425, 22.083], [9.935, 0.202, 24.242], [4.709, 3.796, 21.655], [6.436, 6.886, 25.768], [9.938, 6.888, 25.768], [4.694, 9.291, 23.757], [4.685, 4.039, 23.761], [2.937, 0.202, 24.242], [2.9, 7.915, 21.925], [8.124, 2.343, 20.09], [1.187, 1.315, 23.959], [4.678, 9.04, 21.639], [4.689, 8.036, 25.341], [9.871, 10.422, 22.029], [2.938, 9.329, 25.71], [8.188, 2.786, 25.338], [6.401, 1.209, 20.462], [7.53, 4.0, 17.566], [8.188, 4.044, 23.756], [6.442, 1.635, 25.766], [8.187, 8.036, 25.343], [9.936, 4.08, 25.713], [6.44, 0.199, 24.241], [2.968, 5.2, 22.118], [3.911, 8.116, 17.066], [9.844, 6.418, 20.292], [8.165, 8.975, 21.638], [1.99, 3.091, 19.593], [1.188, 2.788, 25.346], [4.682, 10.449, 20.173], [2.939, 5.45, 24.246], [9.933, 9.329, 25.714], [10.04, 7.932, 21.662], [6.444, 2.65, 21.909], [8.843, 10.004, 16.955], [1.211, 6.358, 15.304], [2.91, 3.084, 18.021], [9.72, 0.416, 18.253], [2.074, 9.701, 12.989], [9.847, 8.613, 16.347], [4.716, 3.621, 17.415], [1.484, 0.432, 13.969], [4.602, 6.56, 17.418], [10.178, 0.647, 13.484], [1.17, 5.413, 20.281], [7.457, 9.009, 17.396], [8.105, 7.626, 20.063], [6.342, 2.859, 17.132], [7.552, 3.656, 14.031], [3.13, 1.361, 18.065], [1.377, 7.648, 17.237], [4.721, 2.466, 20.053], [8.429, 0.597, 15.71], [5.09, 5.926, 15.912], [4.68, 5.185, 20.223], [8.226, 6.667, 16.998], [6.572, 2.621, 15.298], [6.461, 4.334, 12.969], [3.087, 5.785, 18.146], [6.234, 6.494, 18.281], [2.656, 1.892, 13.738], [8.162, 4.94, 15.0], [10.016, 6.522, 18.233]]}, "structure_after_r2SCAN": {"cell_angstrom": [10.5, 10.5, 31.0], "elements": "O O O O O O O O O O Si O O Si O Si O Si Si Si O O Si O Si Si O O O O O O O O O Si Si Si Si O O O O Si Si Si Si O O O O O O Si O Si Si Si O Si Si O O O Si O O O O O O O O O Hf O O Hf O O O O Hf Hf O Hf Hf O O O O O O O Hf Hf Hf O O O Hf O O O O Hf O O O O O Hf Hf O O O O Hf O O O Hf Hf O O Hf Hf O O O Hf O Hf O O Hf Hf O Hf O Hf O O O Mo O Mo O O O O Mo Mo O O O O Mo Mo O La O O O O La O O O O O O O", "tags": "11111101011001100110110011000111111010000000110010101101010001010100000021221212222211112112111112211221111222121222221121212211222221111121221111111111111111111111111111111", "positions_angstrom": [[2.069, 6.021, 12.62], [4.595, 6.666, 13.051], [9.529, 10.266, 11.019], [1.431, 0.413, 10.0], [9.978, 4.57, 11.066], [0.579, 4.128, 13.478], [4.453, 9.65, 6.992], [8.872, 2.92, 12.858], [8.537, 1.467, 6.544], [8.798, 6.901, 11.025], [3.604, 5.613, 12.274], [7.376, 3.233, 5.23], [0.946, 4.693, 7.232], [3.758, 2.402, 12.566], [5.807, 0.005, 10.749], [6.876, 3.673, 9.154], [5.668, 2.308, 6.756], [6.012, 0.183, 12.337], [1.702, 1.957, 10.409], [7.638, 4.477, 6.272], [7.529, 4.706, 10.199], [6.962, 2.126, 9.668], [7.037, 1.801, 6.016], [3.736, 7.984, 9.051], [10.274, 3.508, 12.237], [10.449, 10.301, 9.718], [4.227, 7.091, 6.644], [0.634, 2.072, 6.824], [2.06, 8.692, 7.126], [9.074, 8.773, 13.001], [3.86, 4.026, 12.682], [3.921, 5.849, 10.668], [7.588, 0.493, 12.655], [0.607, 2.32, 11.551], [9.879, 6.373, 13.362], [10.15, 5.696, 7.256], [8.758, 7.254, 12.613], [1.544, 3.213, 7.562], [5.978, 0.838, 9.403], [6.539, 0.26, 5.639], [0.088, 8.867, 8.958], [5.784, 6.479, 8.621], [7.687, 3.846, 7.77], [4.573, 2.698, 7.881], [5.772, 7.665, 12.548], [4.771, 6.968, 9.819], [0.469, 8.68, 7.376], [9.09, 5.178, 6.131], [5.724, 7.674, 10.922], [5.279, 3.87, 8.796], [5.612, 9.243, 13.004], [10.352, 9.984, 6.6], [3.153, 2.104, 11.093], [9.071, 10.31, 12.566], [9.738, 0.863, 8.731], [0.874, 5.727, 13.725], [5.798, 6.813, 7.014], [8.957, 5.501, 10.234], [4.536, 1.378, 8.837], [9.944, 0.983, 7.13], [3.575, 8.362, 7.462], [7.201, 7.069, 13.096], [6.461, 5.6, 6.185], [6.311, 0.694, 17.649], [6.073, 9.755, 6.855], [5.151, 1.528, 12.748], [9.519, 5.755, 8.749], [6.605, 8.215, 6.703], [3.15, 3.108, 7.221], [6.627, 10.364, 8.271], [1.504, 2.949, 9.149], [10.481, 7.232, 6.859], [4.717, 0.586, 23.515], [4.664, 6.977, 19.632], [1.214, 7.307, 24.905], [1.212, 8.561, 23.322], [10.176, 1.983, 21.039], [6.463, 4.723, 23.804], [1.197, -0.471, 19.799], [1.217, 5.836, 23.517], [6.463, 3.348, 25.275], [8.21, 8.563, 23.322], [9.964, 4.724, 23.805], [4.716, 2.056, 24.906], [6.499, 4.452, 21.618], [1.235, 3.222, 21.244], [9.746, 0.372, 19.881], [9.942, 4.453, 21.669], [8.214, 5.838, 23.515], [8.268, 4.504, 19.693], [2.867, 1.954, 21.276], [1.217, 3.31, 23.325], [6.457, 7.173, 21.441], [6.443, 9.714, 21.661], [2.976, 5.792, 20.048], [1.236, 8.431, 21.164], [3.078, 0.424, 19.958], [2.966, 0.908, 25.332], [2.964, 3.349, 25.283], [8.098, 9.668, 19.73], [8.232, 3.114, 21.148], [9.959, 0.909, 25.332], [2.966, 6.159, 25.333], [1.432, 7.231, 19.493], [1.79, 9.758, 15.171], [6.469, 5.761, 19.976], [1.16, 1.678, 15.991], [6.464, 8.599, 25.28], [8.214, 0.591, 23.506], [4.714, 5.838, 23.513], [2.994, 9.735, 21.636], [9.962, -0.527, 23.806], [4.714, 3.094, 21.161], [6.463, 6.157, 25.332], [9.964, 6.159, 25.331], [4.72, 8.562, 23.32], [4.711, 3.311, 23.324], [2.964, -0.527, 23.805], [2.938, 7.217, 21.523], [8.129, 1.678, 19.675], [1.213, 0.586, 23.522], [4.713, 8.316, 21.208], [4.716, 7.307, 24.904], [9.888, 9.721, 21.619], [2.964, 8.6, 25.274], [8.214, 2.057, 24.901], [6.43, 0.51, 20.02], [6.628, 3.39, 17.665], [8.214, 3.315, 23.319], [6.469, 0.906, 25.329], [8.213, 7.308, 24.906], [9.962, 3.351, 25.276], [6.466, -0.529, 23.804], [3.013, 4.473, 21.678], [4.069, 7.592, 16.541], [9.966, 5.776, 19.887], [8.203, 8.29, 21.191], [1.772, 2.147, 18.846], [1.214, 2.059, 24.909], [4.716, 9.718, 19.738], [2.965, 4.721, 23.809], [9.959, 8.6, 25.277], [10.035, 7.228, 21.314], [6.426, 1.951, 21.457], [8.82, 9.709, 16.594], [1.272, 6.144, 15.188], [2.33, 1.632, 17.236], [9.766, 0.159, 17.814], [2.096, 9.79, 12.533], [9.899, 8.342, 16.112], [3.965, 2.444, 16.703], [1.578, 0.256, 13.808], [4.576, 6.043, 17.118], [10.251, 0.529, 13.452], [1.227, 4.623, 19.826], [7.458, 8.7, 17.054], [8.194, 6.968, 19.562], [5.821, 2.154, 16.873], [7.533, 3.371, 14.052], [2.794, -0.001, 17.648], [1.523, 7.493, 17.01], [4.729, 1.728, 19.564], [8.396, 0.184, 15.266], [4.8, 5.052, 15.74], [4.73, 4.492, 19.726], [8.374, 6.432, 16.82], [6.505, 2.206, 15.141], [6.495, 4.279, 13.129], [2.992, 5.553, 17.864], [6.288, 6.04, 17.846], [2.755, 1.749, 13.702], [8.233, 4.464, 15.178], [10.195, 6.042, 17.859]]}, "run_times": ["melt and quench of 2 cells with the learned potential PET-MAD, 64 runs (173 atoms): 2,351 to 5,609 s each on 4 vCPUs (AMD EPYC, Intel Xeon).", "r²SCAN relaxation, 127 runs (173 atoms): 161 to 933 s each on 16 vCPUs (AMD EPYC, Intel Xeon).", "HSE06 single point, 4 runs (173 atoms): 524 to 1,061 s each on 16 vCPUs (AMD EPYC, Intel Xeon)."]}